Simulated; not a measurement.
{"material": "amorphous Hf₅₆Al₃₅Si₉ oxynitride with 30% N", "nominal_atomic_percent": {"Al": 13.53, "Hf": 21.65, "N": 18.4, "O": 42.94, "Si": 3.48}, "how_its_cells_were_made": "The learned potential PET-MAD-S 1.6 cooled 6 melts of about 100 atoms (starting temperature 4000 to 4400 K) at 88 to 260 K/ps, with its pressure corrected to DFT's, to 45% of their starting temperature, and then to 300 K in a few ps. VASP, in r²SCAN+rVV10 without spin, then relaxed each glass's atoms and volume at 0 K. Springs kept the hot anions from pairing. So fast a quench leaves more disorder than a real glass has, and the composition may really crystallise or unmix.", "cell": "Number 1 of 6. One cell's values scatter about the glass's.", "atoms_in_the_cell": {"Al": 14, "Hf": 21, "N": 18, "O": 42, "Si": 3}, "structure": {"method": "A learned potential's quench, last relaxed in r²SCAN+rVV10 by our DFT code.", "cubic_cell_side_angstrom": 10.509, "positions_angstrom": {"Al": [[3.49, 6.35, 4.15], [6.57, 9.96, 10.23], [10.4, 1.76, 10.14], [0.95, 5.41, 0.84], [8.35, 2.95, 0.73], [6.04, 8.54, 3.91], [7.53, 1.88, 8.32], [3.31, 4.54, 6.55], [4.37, 1.79, 6.05], [1.2, 9.25, 9.96], [5.12, 7.26, 6.7], [5.49, 2.11, 0.12], [8.09, 9.08, 2.19], [5.22, 3.98, 4.07]], "Hf": [[2.22, 4.14, 9.17], [10.22, 3.14, 2.93], [1.17, 2.32, 6.28], [5.39, 6.52, 1.88], [8.15, 3.57, 5.46], [1.96, 0.59, 3.76], [0.54, 6.9, 8.36], [9.22, 4.43, 8.44], [0.87, 8.3, 2.86], [8.82, 6.03, 2.87], [3.98, 6.87, 9.6], [5.92, 4.57, 8.84], [3.53, 1.47, 9.03], [8.57, 7.66, 6.06], [3.81, 9.66, 1.53], [3.29, 3.36, 1.88], [6.5, 10.32, 6.59], [0.56, 5.6, 5.43], [9.38, 9.73, 8.25], [9.28, 0.54, 4.9], [6.51, 1.09, 2.97]], "N": [[5.87, 2.49, 8.86], [4.5, 0.37, 7.35], [5.88, 6.63, 8.23], [4.36, 7.87, 0.79], [0.29, 5.1, 9.62], [4.89, 0.33, 0.09], [0.06, 8.22, 6.82], [0.37, 9.68, 4.41], [4.17, 5.05, 2.98], [2.85, 2.81, 7.53], [6.31, 8.33, 5.76], [8.84, 2.65, 9.45], [0.2, 0.47, 6.78], [9.62, 4.59, 4.28], [7.19, 7.45, 2.69], [7.42, 0.01, 8.61], [3.85, 3.01, 0.0], [0.36, 1.87, 4.33]], "O": [[3.98, 4.99, 8.34], [4.05, 6.11, 5.84], [6.96, 8.2, 10.28], [10.1, 3.48, 6.79], [4.08, 8.23, 7.83], [1.79, 9.2, 1.07], [1.76, 6.74, 4.17], [9.76, 8.93, 2.02], [2.47, 10.15, 8.84], [7.36, 10.38, 1.28], [8.74, 4.36, 1.71], [2.65, 5.48, 0.24], [4.64, 7.52, 3.58], [5.46, 5.46, 0.14], [6.8, 2.41, 1.25], [1.74, 5.51, 7.33], [8.22, 2.11, 3.85], [2.69, 9.32, 3.29], [1.97, 4.16, 5.26], [4.67, 3.53, 5.72], [5.31, 9.95, 2.97], [0.09, 6.47, 1.93], [2.87, 1.42, 5.24], [10.5, 0.12, 9.7], [1.28, 3.98, 1.93], [8.49, 9.67, 6.25], [7.88, 5.65, 9.49], [7.42, 4.15, 7.32], [9.77, 1.99, 1.29], [2.1, 7.67, 9.31], [10.22, 8.29, 9.55], [1.46, 2.34, 9.7], [2.44, 9.36, 6.23], [5.8, 1.05, 5.13], [9.61, 7.14, 4.41], [4.97, 2.53, 3.04], [7.77, 9.99, 3.79], [9.51, 5.95, 6.92], [8.22, 7.89, 8.06], [7.95, 1.66, 6.5], [6.87, 4.58, 4.34], [2.65, 1.41, 2.12]], "Si": [[7.23, 7.14, 9.09], [0.82, 9.52, 6.06], [3.36, 9.64, 7.53]]}}, "density": {"method": "The volume that VASP's r²SCAN+rVV10 gave after the learned potential's quench.", "known_error": "It was 4% from the measured density (root mean square) in 45 oxide glasses and dense films.", "g_per_cm3": 7.35}, "thermal_conductivity": {"method": "Calculated by the harmonic theory of Allen and Feldman, in r²SCAN+rVV10 without spin, by our plane-wave PAW DFT code. That relaxed the cell's atoms again at its volume, to 0.003 eV/Å, and found its force constants by perturbation theory, at 500 eV and Γ. They were interpolated to 4×4×4 wavevectors, with the long-ranged forces of the Born charges. A mode's diffusivity sums its couplings to the others by the heat flux, and we gave that sum's delta function a Gaussian's standard deviation of 1.4 meV, which is four spacings of the lower half of the modes. The modes have Bose–Einstein statistics, and the structure is frozen at every temperature. Anharmonicity, the long free paths of sound waves, any electrons' heat and a film's interfaces are left out.", "known_error": "It usually reads low, and it failed its check on films. For about 55 bulk oxide glasses at room temperature, it gave a median 0.8 of the measured value, and 0.65 to 1.1 for eight in ten. About a quarter of those were measured as diffusivities, which we multiplied by our own heat capacities. For 19 oxide and nitride films the median was 0.8 too, but that range was 0.5 to 1.6, and it predicted the changes between one laboratory's films no better than assuming none. In–Zn and In–Ga–Zn oxides read 0.45 to 0.75, and no oxide of Hf or Zr could be checked. Other temperatures are nearly unchecked, and the cold values can be much lower still, as Si₃N₄'s was at 100 K.", "at_300_k_w_per_m_k": 0.792, "along_x_y_and_z_at_300_k_w_per_m_k": [0.844, 0.827, 0.705], "by_temperature_w_per_m_k": {"100 K": 0.35, "150 K": 0.506, "200 K": 0.629, "250 K": 0.723, "300 K": 0.792, "400 K": 0.881, "500 K": 0.932, "600 K": 0.963}}, "dielectric_response": {"method": "Perturbation theory in r²SCAN+rVV10 by our DFT code, on a shifted 2×2×2 mesh, with the ions' part from the harmonic modes at Γ. One soft mode can dominate that part in a cell.", "known_error": "These weren't themselves checked against measurements. In 356 oxide cells both constants were a median 2% above those of a method in VASP, whose static constant erred by about 25% against measured oxides. That one was 1.6 to 1.8 times too high for five of nine films with much La or Zr, and only 0.4 to 0.6 of the four highest measured constants, those of Nb₂O₅, SrTa₂O₆, LaLuO₃ and a bismuth borate.", "electronic_dielectric_constant": 4.48, "static_dielectric_constant": 16.5, "mean_born_charges_e": {"Al": 2.91, "Hf": 4.69, "N": -2.85, "O": -2.33, "Si": 3.29}}, "notes_on_the_results": {"remarks": ["1 of the 6 melts showed Bragg peaks at first, and ended amorphous only when cooled again, faster."]}, "run_times": ["r²SCAN+rVV10 relaxation, perturbation theory with a field and Allen–Feldman sums in our DFT code (98 atoms): 680 s on 16 vCPUs (AMD EPYC)."]}